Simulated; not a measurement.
{"formula": "ZnSb2O6", "space_group": "P4_2/mnm", "property": "the gap and the moments in HISS, a hybrid with two range separations", "method": {"name": "a middle-range hybrid, starting from the crystal as relaxed in r²SCAN", "program": "dft", "run_in": "HISS", "in_general": "HISS has exact exchange only at middle range (Lucero et al., 2012). Spin–orbit coupling and zero-point motion are left out. Allowing for those, in our tests it usually beat HSE06 in main-group semiconductors above 1.5 eV (tetrahedral ones mostly within 0.3), copper and silver halides, and wide-gap ionic crystals, though there it stays too narrow. Narrower gaps were too wide, and transition-metal oxides' by up to 3 eV. The DFT code gives the levels and the moments, and our own scripts find the band edges among them.", "caveats": ["The authors of HISS fitted its three parameters partly to the band gaps of a small set of solids, and this crystal may have been among them."]}, "notes": ["The DFT code calculated the crystal as relaxed in r²SCAN, with no atom moved, in HISS, which has exact exchange only at middle range, on PBE: at most 36%, where two electrons are 0.8 Å apart, and none where they meet or are far apart."], "values": {"band_gap_by_HISS_in_eV": 3.81, "excess_of_the_least_direct_gap_over_the_band_gap_by_HISS_in_eV": 0.08}, "structure": {"cell": {"a": 4.682, "c": 9.294}, "sites": [["Zn", "2a", 0, 0, 0], ["Sb", "4e", 0, 0, 0.3322], ["O", "4f", 0.3111, 0.3111, 0], ["O", "8j", 0.3007, 0.3007, 0.3267]], "relaxed_in": "r²SCAN", "starting_structure": "a measured one from the Crystallography Open Database"}, "notes_on_the_results": {"notes": ["Band gap (HISS): 3.81 eV, indirect, from a point near k = (0.43, 0, 0) to Γ. The least direct gap is 3.89 eV, at Γ. r²SCAN's own gap is 1.65 eV, and its least direct gap is 1.67 eV. Here k is in the reciprocal axes of the conventional cell."]}, "run_times": {"this_calculation": ["HISS single point with band energies (18 atoms, 75 k-points, bands at 6 k-points): 2.6 min on 16 vCPUs (Intel Xeon)."]}}